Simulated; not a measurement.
{"formula": "YbB6", "space_group": "Pm-3m", "property": "sound speeds, the Debye temperature, and rough estimates of the thermal conductivity", "method": {"name": "Christoffel's equation for sound, starting from the crystal as relaxed in vdW-DF2", "program": "VASP 6.6.1", "run_in": "vdW-DF2", "by_quantity": ["Debye temperature, longitudinal speed of sound, transverse speed of sound: vdW-DF2, from the elastic constants"], "in_general": "The elastic constants, from strained cells in the ground state's own method, give the speeds and the Debye temperature. Cahill's model gives the conductivity of a glass, and Slack's formula a rough one for the crystal, with no scattering calculated and the anharmonicity guessed from Poisson's ratio. In our test on 51 measured crystals, with r²SCAN's elastic constants, Slack's was typically off by a factor of 2.6, either way. The ground state's own program gives the stresses. Our own scripts fit the elastic constants to them, and apply the published formulas."}, "structure": {"cell": {"a": 4.149}, "sites": [["Yb", "1a", 0, 0, 0], ["B", "6f", 0.2009, 0.5, 0.5]], "relaxed_in": "vdW-DF2", "starting_structure": "a calculated one from the Materials Project"}, "values": {"longitudinal_sound_speed_of_a_polycrystal_in_km/s": 6.89, "shear_sound_speed_of_a_polycrystal_in_km/s": 3.93, "Debye_mean_of_the_sound_speeds_in_km/s": 4.07, "highest_sound_speed_in_any_direction_in_km/s": 8.72, "lowest_sound_speed_in_any_direction_in_km/s": 2.8, "acoustic_impedance_of_a_polycrystal_in_MRayl": 38.1, "Debye_temperature_from_the_elastic_constants_in_K": 558, "least_lattice_thermal_conductivity_at_300_K_by_Cahill's_model_in_W/(m_K)": 1.38, "lattice_thermal_conductivity_at_300_K_by_Slack's_formula_in_W/(m_K)": null}, "notes_on_the_results": {"notes": ["Sound, from the elastic constants by VASP's vdW-DF2: in a polycrystal 6.89 km/s lengthwise and 3.93 in shear, from a bulk modulus of 149 GPa, a shear modulus of 85.3 GPa and a density of 5.53 g/cm³. Its acoustic impedance is 38.1 MRayl.", "The three waves' speeds in km/s are 8.72, 2.80 and 2.80 along a. Over all directions they range from 2.80 to 8.72.", "Debye temperature: 558 K, from a mean speed of 4.07 km/s, which is over the single crystal's directions and weights the slowest waves most.", "Cahill's model gives 1.38 W/(m K) at 300 K for the conductivity that its lattice would have as a glass, which is roughly the least that it could have.", "In vdW-DF2 it is a metal, whose electrons carry and scatter heat, so Slack's estimate is left out."]}, "run_times": {"this_calculation": ["The learned potential PET-OMat, finite-difference Hessian to precondition DFT's relaxation, 2 runs (7 atoms): 10 to 11 s each on 4 vCPUs (Intel Xeon).", "VASP, vdW-DF2 relaxation in a fixed cell for the elastic constants, 2 runs (7 atoms, 16×16×16 k-mesh, 3 steps): 6.9 to 7.4 min each on 16 vCPUs (AMD EPYC).", "Together these used 3.9 vCPU-hours."]}}